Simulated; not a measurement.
{"formula": "CoTi2S4", "space_group": "C2/m", "property": "band gap", "method": {"name": "HSE06, without phonons or spin–orbit coupling", "program": "dft", "known_error": "In our tests on 44 magnetic insulators of 3d metals, HSE06 missed the measured gap, mostly an edge of absorption, by 0.7 eV on average, and was usually too wide."}, "notes": ["Whether the gap is direct is judged in the zone of the magnetic cell, which is twice as large as the crystal's primitive cell and folds its bands.", "HSE06 can open a false gap in a magnetic chalcogenide, pnictide or intermetallic compound of V, Cr, Fe, Co or Ni that is really a metal, or make a real gap far too wide: in one of our tests three times the measured one.", "The remaining notes are on the crystal's structure and ground state.", "Without a U, r²SCAN can turn an insulating sulfide or selenide with moments into a metal, as r²SCAN did GaV₄S₈ in our tests, though most such metals had no gap in HSE06 either.", "r²SCAN can give a metal moments that are too large, or that the real one lacks, and can choose the wrong order."], "values": {"band_gap_eV": 0.08, "gap_type": "indirect", "least_direct_gap_eV": 0.54}, "structure": {"cell": {"a": 12.761, "b": 3.414, "c": 5.905, "beta": 117.48}, "sites": [["Co", "2a", 0, 0, 0], ["Ti", "4i", 0.254, 0, 0.2432], ["S", "4i", 0.1194, 0, 0.7906], ["S", "4i", 0.375, 0, 0.7107]], "relaxed_in": "r²SCAN", "starting_structure": "a calculated one from the Materials Project"}, "ground_state": {"method": "r²SCAN", "program": "dft", "energy_above_hull_meV_per_atom": 0, "band_gap_eV": 0.0, "magnetic_order": "antiferromagnetic"}, "run_times": {"this_property": ["HSE06 single point with band energies, 6 runs (14 atoms, 64 k-points, spin-polarised): from 15 min (bands at 7 k-points) to 33 min (bands at 17 k-points) on 16 vCPUs, summing to 2.6 h.", "PBEsol+U single point, 6 runs (14 atoms, 18 k-points, spin-polarised): 18 s to 3.0 min each on 4 vCPUs (Intel Xeon), summing to 9.8 min.", "PBEsol+U single point, 2 runs (14 atoms, 18 k-points, spin-polarised): 33 to 46 s each on 16 vCPUs (AMD EPYC).", "PBEsol+U search for the lowest filling of the orbitals (14 atoms, 18 k-points, spin-polarised, light settings): 13 min on 4 vCPUs (Intel Xeon).", "Together these used 43 vCPU-hours."]}}